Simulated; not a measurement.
{"formula": "Cs2PbMnF6", "space_group": "Fm-3m", "property": "band gap", "method": {"name": "HSE06, without phonons or spin–orbit coupling, but for the values that name the coupling", "program": "dft", "known_error": "In our tests on 44 magnetic insulators of 3d metals, HSE06 missed the measured gap, mostly an edge of absorption, by 0.7 eV on average, and was usually too wide."}, "notes": ["Whether the gap is direct is judged in the zone of the magnetic cell, which is twice as large as the crystal's primitive cell and folds its bands.", "Excitations within a partly filled d shell can absorb light far below this gap.", "That is with the moments along c, and is only an estimate, since a magnet's band edges may be other states in the two methods.", "The remaining notes are on the crystal's structure and ground state.", "r²SCAN+U can choose the wrong magnetic order, or give one to a crystal that really has none."], "structure": {"cell": {"a": 9.131}, "sites": [["Cs", "8c", 0.25, 0.25, 0.25], ["Pb", "4a", 0, 0, 0], ["Mn", "4b", 0.5, 0.5, 0.5], ["F", "24e", 0.2671, 0, 0]], "relaxed_in": "r²SCAN+U (U = 1.7 eV on Mn)", "starting_structure": "a guess, made by putting other elements into another crystal's structure, and relaxing or resizing it with learned potentials"}, "values": {"band_gap_eV": 4.85, "gap_type": "indirect", "least_direct_gap_eV": 5.02, "band_gap_with_spin_orbit_eV": 4.05, "sizes_of_the_largest_moments_within_atomic_spheres_μB": {"Mn": 4.28}}, "ground_state": {"method": "r²SCAN+U", "program": "dft", "energy_above_hull_meV_per_atom": 0, "band_gap_eV": 3.97, "band_gap_with_spin_orbit_eV": 3.17, "magnetic_order": "antiferromagnetic"}, "notes_on_the_results": {"notes": ["The gap with spin–orbit coupling is HSE06's, less the 0.80 eV that the coupling takes from the gap in r²SCAN+U on this structure."]}, "run_times": {"this_property": ["HSE06 single point with band energies (20 atoms, 16 k-points, bands at 3 k-points, spin-polarised): 64 s on 16 vCPUs (Intel Xeon)."]}}